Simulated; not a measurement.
{"formula": "Tl2PuO2Cl4", "space_group": "C2/m", "property": "refractive index and optical absorption", "method": {"name": "r²SCAN+rVV10 by independent particles, moved to HSE06's gap, without excitons, local fields, phonons or spin–orbit coupling", "program": "dft", "known_error": "We have no test on magnets, and in our tests on 54 other crystals with direct gaps over 1.2 eV, it missed the refractive index measured below the gap by 3% on average."}, "notes": ["In a magnet one shift for all transitions is crude, and those within an ion's own shell, which colour many such crystals, are missing. With Tl and Pu, spin–orbit coupling could lower the edge by anything from almost nothing to about 1.2 eV, and no value from this spectrum is corrected for that. If p, d or f levels of Tl and Pu form a band edge, spin–orbit coupling mixes them, which can brighten a weak or forbidden transition, though not one that parity forbids, and can shrink the spread between polarisations. r²SCAN+rVV10 misplaces the f levels of Pu, so the transitions from or to them are unreliable.", "Spin–orbit coupling, which is left out, splits a partly filled f shell, and may change the gap and this spectrum markedly.", "The onsets share the error of HSE06's gap. We have no test on such magnets, and in our tests on four magnetic dioxides of actinides HSE06 missed the measured gap by 0.3 eV on average.", "Coordinates of k are in the reciprocal axes of the conventional cell.", "The remaining notes are on the crystal's structure and ground state.", "A partly filled 5f shell has several states in r²SCAN, and a calculation can end in one that is up to 0.1 eV per atom above the lowest, with another gap and another ranking of the magnetic orders.", "r²SCAN puts the filled 5f levels of plutonium too high and the empty ones too low, so the real gap may be much wider than r²SCAN's, as it was by 1.5 to 2 eV in our tests of three dioxides.", "r²SCAN+rVV10 can choose the wrong magnetic order, or give one to a crystal that really has none."], "caution": "The crystal's structure or ground state is in some doubt; see the notes after the results.", "structure": {"cell": {"a": 11.096, "b": 7.478, "c": 5.362, "beta": 84.8}, "sites": [["Tl", "4i", 0.3452, 0, 0.2836], ["Pu", "2a", 0, 0, 0], ["O", "4i", 0.1189, 0, 0.7656], ["Cl", "8j", 0.1152, 0.2585, 0.2266]], "relaxed_in": "r²SCAN+rVV10", "starting_structure": "a calculated one, made by putting other elements into a structure from the Materials Project or the Crystallography Open Database and relaxing it with the learned potential PET-OMat"}, "values": {"refractive_index_at_long_wavelengths": 2.06, "electronic_permittivity": 4.23, "refractive_index_at_589_nm": 2.21, "refractive_index_at_589_nm_by_polarisation": {"at 37° from a": 2.12, "along b": 2.24, "at 31° from c": 2.26}, "birefringence_at_long_wavelengths": 0.025, "birefringence_at_589_nm": 0.146, "abbe_number": null, "onset_of_direct_absorption_at_1_per_μm_eV": 2.23, "onset_above_band_gap_eV": 0.1, "onset_of_direct_absorption_at_10_per_μm_eV": 3.53, "direct_absorption_at_589_nm_per_μm": 0, "efficiency_of_an_ideal_solar_cell_0.5_μm_thick_by_direct_absorption_percent": 16.4}, "ground_state": {"method": "r²SCAN+rVV10", "program": "dft", "energy_above_hull_meV_per_atom": 76, "magnetic_order": "ferromagnetic", "kind_of_order_is_decided_in_this_method": false}, "notes_on_the_results": {"notes": ["Every transition is moved up by 0.94 eV, which makes the least direct gap 2.23 eV, as in HSE06. The band gap in HSE06 is 2.13 eV, and without a phonon or the flip of a spin nothing is absorbed between the two.", "The transition across r²SCAN+rVV10's least direct gap, at a point near k = (0.11, 0.69, 0.4), is weak: its Kane energy 2|p|²/m is 0.04 eV, as a mean over polarisations. No transition at that point up to 3.0 eV higher has a mean Kane energy of 1 eV.", "Some polarisation reaches 1 per μm at 2.23 eV, and at 2.47 eV all of them do, a spread of 0.24 eV. The first polarisation lies at 15° from c and the last at 45° from c, 59° apart.", "Up to 9 eV, the mean ε₂, smoothed by 0.1 eV, has peaks of 1.1 at 2.7 eV, 1.1 at 3.6 eV, 1.4 at 4.8 eV and 7.5 at 7.4 eV.", "The mean index rises by 0.1214 from 656 to 486 nm, for an Abbe number of 10.0, which doesn't count, since the crystal absorbs at or near those wavelengths.", "Sunlight (AM1.5G) offers 11.9 mA/cm² above the band gap of 2.13 eV, of which a film 500 nm thick on a mirror, with no reflection at its front, absorbs 9.8 by direct transitions. With only the radiative loss of a perfect absorber with that gap, a film's efficiency would be 16.4%.", "The remaining notes are on the crystal's structure and ground state.", "The ground state's moments on plutonium are the spins alone, without the orbital moments that spin–orbit coupling brings. The real moments on plutonium, and their order, may be quite different, or they may vanish.", "The magnetic order is undecided, since the lowest states are too close to rank with confidence.", "The gap depends on the order: in r²SCAN+rVV10 and on the same k-points, another state, with opposed spins and no net moment, has a gap that is 0.06 eV wider."]}, "run_times": {"this_property": ["HSE06 single point with band energies, 2 runs (9 atoms, 36 k-points, bands at 8 k-points, spin-polarised): 3.8 to 4.7 min each on 16 vCPUs (Intel Xeon).", "PBEsol+U single point, 3 runs (9 atoms, 12 k-points, spin-polarised): 8 to 24 s each on 4 vCPUs (Intel Xeon), summing to 48 s.", "PBEsol+U search for the lowest filling of the orbitals (9 atoms, 12 k-points, spin-polarised, light settings): 49 s on 4 vCPUs (Intel Xeon).", "r²SCAN+rVV10 single point with independent-particle optics, 2 runs (9 atoms, 252 k-points, spin-polarised): 60 s (1 k-point for the optics, 26 empty bands) and 2.1 min (53 empty bands, k·p interpolation between the k-points) on 16 vCPUs.", "Together these used 3.2 vCPU-hours."]}}